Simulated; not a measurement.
{"formula": "LaPd6Ga4", "space_group": "P-6m2", "property": "optical response and colour of a metal", "method": {"name": "r²SCAN", "program": "dft", "known_error": "In our tests on 21 metals, its reflectance near 633 nm missed the measured one by 4 percentage points in the median, but by 19 to 28 in copper, TiN and AuAl₂, and in an earlier test by 38 in VN."}, "notes": ["The spectrum is that of independent particles, without local fields or spin–orbit coupling. The free electrons' damping isn't calculated, but taken as 0.1 eV. The transitions between bands are smeared by 0.1 eV, and their lifetimes, which would smooth peaks and dips, are left out.", "A reflectance is a flat surface's at normal incidence, and the colour is that of its mirror reflection in daylight. They and ε are means over polarisations. The film is free-standing and has that mean ε, and the sunlight is AM1.5G. The sphere is far smaller than the wavelength, and a value for a range is a mean over photon energy.", "r²SCAN misplaces the f levels of La, so the transitions from or to them are unreliable.", "The lowest plasmon is taken as the first energy at which ε₁ rises through zero with an ε₂ under 2, or under 5 if that zero is sharp. The strongest peak of energy loss can lie far higher. Over 8 eV ε₁ often grazes zero, so the plasmon can be many eV wide, and another zero could have counted. Its energy hasn't been tested against measurement."], "values": {"unscreened_plasma_energy_of_free_electrons_eV": 3.89, "least_unscreened_plasma_energy_over_polarisations_eV": 3.54, "polarisation_of_plasmon_and_onset": "along c", "lowest_plasmon_eV": 11.96, "interband_onset_eV": null, "reflectance_percent": {"450 nm": 51, "550 nm": 53, "633 nm": 54, "650 nm": 54}, "permittivity_at_633_nm": {"ε1": -2.2, "ε2": 18}, "interband_ε2": {"0.5 eV": 60, "0.75 eV": 44, "1 eV": 47, "1.25 eV": 28, "1.5 eV": 24, "2 eV": 17, "3 eV": 12, "5 eV": 7.2}, "plasmonic_quality_−ε1/ε2_at_633_nm": 0.13, "colour_CIELAB": {"L*": 78, "a*": -1, "b*": 1, "C*": 1}, "sunlight_absorbed_by_an_opaque_piece_percent": 40, "daylight_through_a_10_nm_film_percent": 26, "width_of_hyperbolic_range_eV": 0.0, "absorption_of_a_small_sphere_in_water_um2_per_um3": {"400 to 700 nm": 18, "700 to 1350 nm": 5.4}, "mean_interband_ε2_from_800_to_2500_nm": 40}, "structure": {"cell": {"a": 7.299, "c": 3.975}, "sites": [["La", "1a", 0, 0, 0], ["Pd", "3j", 0.5334, 0.4666, 0], ["Pd", "3k", 0.2009, 0.7991, 0.5], ["Ga", "1c", "1/3", "2/3", 0], ["Ga", "3k", 0.7978, 0.2022, 0.5]], "relaxed_in": "r²SCAN", "starting_structure": "a calculated one from the Alexandria database"}, "ground_state": {"method": "r²SCAN", "program": "dft", "energy_above_hull_meV_per_atom": 0, "magnetic_order": "none"}, "notes_on_the_results": {"notes": ["The free electrons' plasma energy is 3.89 eV (3.5 across c and 4.5 along c). The plasmon is given for light polarised along c, where the crystal conducts best. That polarisation's ε₁ first rises through zero at 6.87 eV, but with an ε₂ of 3.5 that is too damped to count as a plasmon. With such a loss a zero counts only if its width is under a fifth of its energy, and this one's width is 2.37 eV. The lowest zero that is sharp, or has little loss, is the plasmon at 11.96 eV.", "For light polarised along c, the ε₂ of the transitions between bands is already over 1 at 0.3 eV, the lowest energy that is looked at, so no onset is given. A clear window, in which it stays under 1 just above the plasmon, is looked for only where the plasmon lies under 5 eV.", "At 633 nm, depending on the polarisation, it reflects 51% across c and 60% along c, a contrast of 10 points by the unrounded values.", "The absorption of a small sphere of it in water has no strong, clear peak between 0.5 and 5 eV, but rises to 65 μm² per μm³ by 5 eV. The sphere's plasmon needs ε₁ near −3.5 and a small ε₂.", "From 6.87 eV to 7.34 eV, ε₁ is negative for one polarisation and positive for another, and that is the widest of several such stretches. But to count as hyperbolic it has to be larger in size than ε₂ in both, and no such range is 0.05 eV wide. Within that stretch it comes nearest at 7.20 eV, where ε is −0.31 + 4.4i across c and 0.39 + 3.8i along c."]}, "run_times": {"this_property": ["r²SCAN single point with independent-particle optics (11 atoms, 396 k-points, 185 bands, k·p interpolation between the k-points): 2.9 min on 4 vCPUs (AMD EPYC)."]}}